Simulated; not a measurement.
{"series": "ZrO2 with 4 Y on cation sites and 2 anion vacancies, in a cell of 32 formula units, stress-free", "what_changes": "the dopants' arrangement", "about": "These values are gathered from the members' own records, and the series may have further members that aren't given here. A pair of members is compared in the methods that have both. The methods disagree on it if two put it in opposite orders, each by more than any stated margin, and it's otherwise too close to tell if one is within that margin. Signs are counted likewise. A percentage is null where the mean size is within the margin. Agreement between methods doesn't show that they're right.", "quantities": [{"quantity": "the monoclinic (P2₁/c) phase's energy over the polar phase's, in meV per formula unit"}, {"quantity": "the tetragonal (P4₂/nmc) phase's energy over the polar phase's, in meV per formula unit"}, {"quantity": "the polar phase's gap, in eV", "methods_and_checks": ["DFT, from structures that the learned potential PET-MAD proposed. Each semilocal functional has its own relaxations, and any other method is a single point on those of r²SCAN+rVV10. The gap counts a defect's level. The nearest checks against measurements follow. The HSE06 gap, against a film of Hf0.5Zr0.5O2: 6% too high on 1 value (mark 10%). This met our marks."], "members": [{"member": "in quasi-random arrangement 1", "note": "Its own record lists a doubt. Of two searches for the stress-free polar phase, before any neutral vacancy was added, the less distorted cell was kept, which lay 15% of the way to another phase or variant. The other, at 28%, was 20 meV per formula unit lower in r²SCAN+rVV10.", "r²SCAN+rVV10": 3.87, "r²SCAN": 3.93, "PBEsol": 3.46, "LDA": 3.44, "HSE06": 4.96}, {"member": "in quasi-random arrangement 2", "note": "Its own record lists a doubt. The cell that is listed as the polar phase is strongly distorted, and lies 27% of the way to the tetragonal phase. Of two searches for the stress-free polar phase, before any neutral vacancy was added, the less distorted cell was kept, which lay 27% of the way to another phase or variant. The other, at 28%, was 9 meV per formula unit lower in r²SCAN+rVV10.", "r²SCAN+rVV10": 3.77, "r²SCAN": 3.82, "PBEsol": 3.34, "LDA": 3.3, "HSE06": 4.84}, {"member": "in quasi-random arrangement 3", "r²SCAN+rVV10": 4.02, "r²SCAN": 4.05, "PBEsol": 3.56, "LDA": 3.54, "HSE06": 5.09}, {"member": "clustered on neighbouring sites", "note": "Its own record lists a doubt. The cell that is listed as the polar phase is strongly distorted, and lies 29% of the way to the tetragonal phase.", "r²SCAN+rVV10": 4.24, "r²SCAN": 4.27, "PBEsol": 3.77, "LDA": 3.77, "HSE06": 5.37}, {"member": "filling adjacent cation planes in turn, normal to the polar phase's a axis", "note": "Its own record lists a doubt. The cell that is listed as the polar phase is strongly distorted, and lies 34% of the way to the tetragonal phase.", "r²SCAN+rVV10": 4.24, "r²SCAN": 4.26, "PBEsol": 3.74, "LDA": 3.74, "HSE06": 5.34}, {"member": "filling adjacent cation planes in turn, normal to the polar phase's b axis", "note": "Its own record lists a doubt. The cell that is listed as the polar phase is strongly distorted, and lies 34% of the way to the tetragonal phase.", "r²SCAN+rVV10": 4.25, "r²SCAN": 4.28, "PBEsol": 3.76, "LDA": 3.76, "HSE06": 5.36}, {"member": "filling adjacent cation planes in turn, normal to the polar phase's c axis", "note": "The polar phase isn't kept in LDA. Its own record lists a doubt. The cell that is listed as the polar phase is strongly distorted, and lies 40% of the way to the tetragonal phase.", "r²SCAN+rVV10": 4.08, "r²SCAN": 4.1, "PBEsol": 3.63, "HSE06": 5.19}], "agreement": {"margin": 0.03, "all methods": {"on_each_member's_sign": {"agree": 7, "disagree": 0}, "on_each_pair's_order": {"agree": 18, "disagree": 0, "too_close_to_tell": 3}}, "r²SCAN against r²SCAN+rVV10": {"on_each_member's_sign": {"agree": 7, "disagree": 0}, "on_each_pair's_order": {"agree": 18, "disagree": 0, "too_close_to_tell": 3}, "mean_difference": 0.0343, "mean_absolute_difference_as_percent_of_the_mean_size": 0.8, "mean_absolute_difference_in_changes_between_members_as_percent_of_their_mean_size": 7.5}, "PBEsol against r²SCAN+rVV10": {"on_each_member's_sign": {"agree": 7, "disagree": 0}, "on_each_pair's_order": {"agree": 18, "disagree": 0, "too_close_to_tell": 3}, "mean_difference": -0.459, "mean_absolute_difference_as_percent_of_the_mean_size": 11.3, "mean_absolute_difference_in_changes_between_members_as_percent_of_their_mean_size": 17.1}, "HSE06 against r²SCAN+rVV10": {"on_each_member's_sign": {"agree": 7, "disagree": 0}, "on_each_pair's_order": {"agree": 18, "disagree": 0, "too_close_to_tell": 3}, "mean_difference": 1.1, "mean_absolute_difference_as_percent_of_the_mean_size": 27.0, "mean_absolute_difference_in_changes_between_members_as_percent_of_their_mean_size": 11.7}, "LDA against r²SCAN+rVV10": {"on_each_member's_sign": {"agree": 6, "disagree": 0}, "on_each_pair's_order": {"agree": 12, "disagree": 0, "too_close_to_tell": 3}, "mean_difference": -0.473, "mean_absolute_difference_as_percent_of_the_mean_size": 11.6, "mean_absolute_difference_in_changes_between_members_as_percent_of_their_mean_size": 11.3}}}, {"quantity": "the barrier to uniform reversal by the tetragonal structure, in meV per formula unit"}, {"quantity": "the barrier to uniform reversal across the cation planes, in meV per formula unit"}, {"quantity": "the barrier on the lowest free path found, in meV per formula unit"}, {"quantity": "the polarisation that reverses by the tetragonal structure, in μC/cm²", "methods_and_checks": ["DFT, from structures that the learned potential PET-MAD proposed. Each semilocal functional has its own relaxations, and any other method is a single point on those of r²SCAN+rVV10. The nearest checks against measurements follow, for r²SCAN+rVV10. The polarisation by the tetragonal route, against spontaneous ones inferred from Y-doped HfO2 films: 12% off on 3 values (mark 20%). This met our marks. That polarisation, against √3 times the remanent one of (111) HfO2 films with Ce, Y or Zr: 2.1 times as large on 5 values (mark 20%); the changes are 46% off; 2 of 2 go the right way. This missed our marks. A remanent value counts only the part of a film that is polar and switches."], "members": [{"member": "in quasi-random arrangement 1", "note": "No value, as the reversed state relaxed to a structure nearer to the tetragonal phase."}, {"member": "in quasi-random arrangement 2", "note": "No value, as the reversed state distorted past our own limits for counting it as that phase, or changed its variant."}, {"member": "in quasi-random arrangement 3", "note": "No value, as the reversed state distorted past our own limits for counting it as that phase, or changed its variant."}, {"member": "clustered on neighbouring sites", "note": "No value, as the reversed state relaxed to a structure nearer to the tetragonal phase."}, {"member": "filling adjacent cation planes in turn, normal to the polar phase's a axis", "note": "Its own record lists a doubt. The cell that is listed as the polar phase is strongly distorted, and lies 34% of the way to the tetragonal phase. On the route by the tetragonal structure, in r²SCAN+rVV10, r²SCAN, PBEsol and LDA, an atom ends on another site than its own, as when it fills a vacancy. That hop is part of the route's energies and of the charge that it moves.", "r²SCAN+rVV10": 31.1, "r²SCAN": 30.1, "PBEsol": 31.5, "LDA": 31.8}, {"member": "filling adjacent cation planes in turn, normal to the polar phase's b axis", "note": "Its own record lists a doubt. The cell that is listed as the polar phase is strongly distorted, and lies 34% of the way to the tetragonal phase. On the route by the tetragonal structure, in r²SCAN+rVV10, r²SCAN, PBEsol and LDA, an atom ends on another site than its own, as when it fills a vacancy. That hop is part of the route's energies and of the charge that it moves.", "r²SCAN+rVV10": 32.3, "r²SCAN": 31.2, "PBEsol": 32.9, "LDA": 31.4}, {"member": "filling adjacent cation planes in turn, normal to the polar phase's c axis", "note": "No value, as the reversed state relaxed to a structure nearer to the tetragonal phase."}], "agreement": {"margin": 0.3, "all methods": {"on_each_member's_sign": {"agree": 2, "disagree": 0}, "on_each_pair's_order": {"agree": 0, "disagree": 1}}, "r²SCAN against r²SCAN+rVV10": {"on_each_member's_sign": {"agree": 2, "disagree": 0}, "on_each_pair's_order": {"agree": 1, "disagree": 0}, "mean_difference": -1.05, "mean_absolute_difference_as_percent_of_the_mean_size": 3.3, "mean_absolute_difference_in_changes_between_members_as_percent_of_their_mean_size": 8.3}, "PBEsol against r²SCAN+rVV10": {"on_each_member's_sign": {"agree": 2, "disagree": 0}, "on_each_pair's_order": {"agree": 1, "disagree": 0}, "mean_difference": 0.5, "mean_absolute_difference_as_percent_of_the_mean_size": 1.6, "mean_absolute_difference_in_changes_between_members_as_percent_of_their_mean_size": 16.7}, "LDA against r²SCAN+rVV10": {"on_each_member's_sign": {"agree": 2, "disagree": 0}, "on_each_pair's_order": {"agree": 0, "disagree": 1}, "mean_difference": -0.1, "mean_absolute_difference_as_percent_of_the_mean_size": 2.5, "mean_absolute_difference_in_changes_between_members_as_percent_of_their_mean_size": 133.3}}}, {"quantity": "the polarisation that reverses across the cation planes, in μC/cm²", "methods_and_checks": ["DFT, from structures that the learned potential PET-MAD proposed. Each semilocal functional has its own relaxations, and any other method is a single point on those of r²SCAN+rVV10. The nearest checks against measurements follow, for r²SCAN+rVV10. The polarisation by the tetragonal route, against spontaneous ones inferred from Y-doped HfO2 films: 12% off on 3 values (mark 20%). This met our marks. That polarisation, against √3 times the remanent one of (111) HfO2 films with Ce, Y or Zr: 2.1 times as large on 5 values (mark 20%); the changes are 46% off; 2 of 2 go the right way. This missed our marks. A remanent value counts only the part of a film that is polar and switches."], "members": [{"member": "in quasi-random arrangement 1", "note": "No value, as the reversed state relaxed to a structure nearer to the tetragonal phase."}, {"member": "in quasi-random arrangement 2", "note": "No value, as the reversed state relaxed to a structure nearer to the tetragonal phase."}, {"member": "in quasi-random arrangement 3", "note": "No value, as the reversed state distorted past our own limits for counting it as that phase, or changed its variant."}, {"member": "clustered on neighbouring sites", "note": "Its own record lists a doubt. The cell that is listed as the polar phase is strongly distorted, and lies 29% of the way to the tetragonal phase. In LDA, the reversed state of the route across the cation planes relaxed to a structure nearer to the tetragonal phase.", "r²SCAN+rVV10": 73.4, "r²SCAN": 73.7, "PBEsol": 73.1}, {"member": "filling adjacent cation planes in turn, normal to the polar phase's a axis", "note": "Its own record lists a doubt. The cell that is listed as the polar phase is strongly distorted, and lies 34% of the way to the tetragonal phase. On the route across the cation planes, in r²SCAN+rVV10, r²SCAN, PBEsol and LDA, an atom ends on another site than its own, as when it fills a vacancy. That hop is part of the route's energies and of the charge that it moves.", "r²SCAN+rVV10": 68.2, "r²SCAN": 68.6, "PBEsol": 68.1, "LDA": 70.4}, {"member": "filling adjacent cation planes in turn, normal to the polar phase's b axis", "note": "No value, as the reversed state distorted past our own limits for counting it as that phase, or changed its variant."}, {"member": "filling adjacent cation planes in turn, normal to the polar phase's c axis", "note": "No value, as the reversed state relaxed to a structure nearer to the tetragonal phase."}], "agreement": {"margin": 0.3, "all methods": {"on_each_member's_sign": {"agree": 2, "disagree": 0}, "on_each_pair's_order": {"agree": 1, "disagree": 0}}, "r²SCAN against r²SCAN+rVV10": {"on_each_member's_sign": {"agree": 2, "disagree": 0}, "on_each_pair's_order": {"agree": 1, "disagree": 0}, "mean_difference": 0.35, "mean_absolute_difference_as_percent_of_the_mean_size": 0.5, "mean_absolute_difference_in_changes_between_members_as_percent_of_their_mean_size": 1.9}, "PBEsol against r²SCAN+rVV10": {"on_each_member's_sign": {"agree": 2, "disagree": 0}, "on_each_pair's_order": {"agree": 1, "disagree": 0}, "mean_absolute_difference_as_percent_of_the_mean_size": 0.3, "mean_absolute_difference_in_changes_between_members_as_percent_of_their_mean_size": 3.8}}}]}